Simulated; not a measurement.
{"film": "amorphous InGaZnO₄ (cooled at 3 K/ps)", "defect": "one added H", "method": "Plane-wave PAW DFT in VASP 6.6.1, with the potentials In_d, Ga_d_GW, Zn, O and H, at 450 eV, in a periodic amorphous cell of about 72 metal atoms, made self-consistent at the one k-point (¼, ¼, ¼). Each run begins with a rough one in PBEsol, which in a charged cell gives a BRMIX warning, as it starts from neutral atoms. Every run is a single point at a structure that r²SCAN relaxed in our DFT code, in a cell that a learned potential had quenched. A defect's structure is a minimum from a search about one site. It needn't be the lowest there, nor its charge the stable one. The cell has one defect for about 100 O, and a uniform background cancels any charge. Its O are matched to the perfect film's by the least movement, which also names any vacant site, and a distance from the defect is from the nearest of that site and its H. r²SCAN and LAK are meta-GGAs, and HSE06 is a screened hybrid. A shift is a core electron's binding energy, as XPS sees it, less its element's mean in the perfect cell. An initial-state shift has no hole, and is that of the depth of r²SCAN's 1s level, for the metals too. A shift with the hole comes from the cost in total energy of taking an electron from one atom's O 1s, In 3d, Ga 2p or Zn 2p shell and out of the cell, while the valence electrons relax, without spin, and the atoms and the other core electrons are held. That cost less the 1s level's depth is set against its mean over eight O, or two atoms of that metal, drawn at random from the perfect cell, and the difference is added to the initial-state shift. A defect's cell is aligned with the perfect one on the levels of the half of the atoms that lie furthest from the defect. The atoms described are any hydroxyl's O, the nearest metal to any H on metal and, where electrons are trapped, the nearby metal or pair of metals whose spheres gain most s electrons in r²SCAN. Beside an H, those must also match the metals that hold the electrons in our DFT code. If that leaves no O or no metal, the most changed one is added, which is that within 4 Å whose 1s level the defect moves most, up or down. In, Ga and Zn count as bonded to O within 2.65, 2.35 and 2.5 Å, and to H within 2.45, 2.2 and 2.25, and H to O within 1.3.", "film's_making": "The film is modelled by 8 cubic, periodic and stoichiometric cells of 168 atoms, with no surface and no hydrogen of their own. A learned potential cooled each from a melt, at 3 K/ps from 1,900 to 700 K, at no pressure. r²SCAN relaxed the cells to zero pressure, though a cube keeps a shear stress of about 1 GPa, and aged them: it put a vacancy (neutral, and +2) or a proton at each O, or a hydride beside each metal atom, relaxed, undid that and relaxed again, and kept any form that was over 0.04 eV lower with no O–O or metal–metal bond. A wider search can still find lower ones. A sputtered or ALD film isn't made so, and its structure may differ.", "known_errors": "An initial-state shift can have the wrong sign beside a defect: in our first 450 or so defects, r²SCAN's hole added 0.4 to 1.0 eV at a hydroxyl, and took 0.3 to 1.0 eV from a metal with trapped electrons, 0.2 ± 0.1 from a hydride's metal and 0.1 ± 0.2 from an O beside a vacancy. Beside a charged defect that was alone, with no free carriers, the shifts would be roughly 0.2 eV higher for each positive charge and lower for each negative one, which can be 100% of them, and that isn't added. The few drawn atoms leave the zero of the shifts with a hole unsure by about 0.04 eV, or 8% of a shift of 0.5 eV. In five defects' cells, a cutoff of 600 eV or four k-points moved r²SCAN's shifts by at most 0.01 eV, or 2% of their mean size. Between gases, such shifts were within about 5% of those of PySCF with all electrons, though each metal had only two or three gases. No larger cell was tried, and no second code has repeated a film.", "lab_check": "Against hydroxyls' measured O 1s shifts in eight crystalline hydroxides and oxyhydroxides, r²SCAN's were 14% (0.16 eV) off on average, mostly too small, which passes our bar of 25%. LAK's and HSE06's were 12% off. In amorphous InGaZnO₄, ZnGa₂O₄ and ZnAl₂O₄, seven separations of O 1s from a metal's line, less the same in that metal's own oxide, were 92% (0.23 eV) off in r²SCAN, which misses that bar, though the sources themselves scatter by 0.1 to 0.3 eV. The shifts of metal–metal bonds in GaSe and InSe had the right sign and were 33% too small, but are too few for a test. No shift at a vacancy or a hydride was checked.", "series": "XPS shifts: added H atoms in amorphous InGaZnO₄ (cooled at 3 K/ps)", "cell": {"name": "cell 1, site 100", "atoms_with_no_defect": "In24 Ga24 Zn24 O96", "side_Å": 12.86, "film's_density_g/cm³": 5.88}, "charge": "+1", "hydrogen_is": "a hydroxyl", "atoms_within_4_Å_of_the_defect_or_described_below,_by_their_numbers_in_this_cell,_xyz_in_Å": "H 168: 0.00 0.00 0.00; O 99: -0.20 -0.76 0.61; O 81: -0.74 1.54 -0.43; In 8: -2.02 0.48 0.95; Zn 58: 1.26 -0.74 1.93; Zn 68: -0.58 -2.21 -0.78; O 125: 1.93 1.01 1.36; O 100: 1.24 0.23 -2.41; Ga 24: 0.10 1.77 -2.08; O 85: -2.06 -1.25 -1.46; In 16: 0.45 2.54 1.13; Ga 46: 2.24 -1.20 -1.68; O 127: 1.59 2.67 -0.87; O 139: 1.18 -2.63 -1.47; Ga 47: 2.86 1.53 -0.23; O 83: -1.10 1.91 2.40; O 130: 3.40 -0.12 -0.78; O 84: 1.76 -2.65 1.89; O 109: -2.27 -0.41 2.94; O 132: -1.24 1.13 -3.38; O 96: -0.79 -3.76 0.33; O 158: -3.29 -1.82 1.08; O 78: 0.69 -0.74 3.82; Zn 56: -2.26 -0.56 -3.23", "about_this_form": ["A wider search in r²SCAN has since found a lower form at this site and charge.", "The film doesn't go back once this defect is undone, so its changes include a lasting rearrangement."], "atoms": [{"line": "O 1s of atom 99", "is": "a hydroxyl's O", "neighbours_(and_how_many_O_each_metal_has)": "Zn at 1.97 Å (4 O), Zn at 2.05 Å (4 O), In at 2.23 Å (6 O); H at 0.988 Å", "from_the_defect_Å": 0.99, "in_the_perfect_film": "Zn at 1.87 Å (4 O), Zn at 1.93 Å (4 O), In at 2.07 Å (5 O)", "moved_from_there_Å": 0.56, "initial-state_shift_in_r²SCAN_eV": 0.63, "of_which_the_change_from_the_perfect_film_eV": 1.55, "shift_with_the_hole_eV": {"r²SCAN": 1.22, "LAK": 1.34, "HSE06": 1.23}}, {"line": "In 3d of atom 8", "is": "the most changed metal within 4 Å", "neighbours": "O at 2.04, 2.16, 2.19, 2.23, 2.24 and 2.63 Å; nearest metal In at 3.22 Å", "from_the_defect_Å": 2.28, "in_the_perfect_film": "O at 2.05, 2.07, 2.11, 2.29 and 2.31 Å; nearest metal In at 3.21 Å", "moved_from_there_Å": 0.14, "initial-state_shift_in_r²SCAN_eV": 0.01, "of_which_the_change_from_the_perfect_film_eV": 0.51, "shift_with_the_hole_eV": {"r²SCAN": -0.03, "LAK": -0.02, "HSE06": -0.05}}], "other_atoms_within_4_Å": {"columns": "the atom (and its neighbours), its distance from the defect in Å, its initial-state shift in r²SCAN, and the change in that from the perfect film, in eV", "rows": ["O 81 (In2Ga) 1.77 -0.69 0.17", "Zn 58 (4 O) 2.42 0.29 0.18", "Zn 68 (4 O) 2.42 -0.32 0.27", "O 125 (InGaZn2) 2.57 0.20 -0.05", "O 100 (Ga3) 2.72 0.04 -0.17", "Ga 24 (5 O) 2.74 0.16 0.07", "O 85 (GaZn2) 2.81 -0.31 -0.04", "In 16 (6 O) 2.81 -0.32 0.09", "Ga 46 (4 O) 3.04 0.08 0.02", "O 127 (InGa2Zn) 3.23 0.06 0.13", "O 139 (InGaZn) 3.24 0.12 -0.06", "Ga 47 (4 O) 3.26 0.03 0.06", "O 83 (In3Zn) 3.26 -0.05 0.10", "O 130 (Ga2Zn) 3.49 0.25 0.02", "O 84 (Ga2Zn2) 3.70 0.40 -0.31", "O 109 (In2Ga) 3.74 -0.49 0.15", "O 132 (InGaZn2) 3.78 0.12 -0.04", "O 96 (GaZn2) 3.85 -0.37 -0.07", "O 158 (In2Ga2, was InGa2Zn) 3.91 0.07 0.10", "O 78 (In2Zn2) 3.95 0.22 0.07", "Zn 56 (4 O) 3.98 -0.28 -0.10"]}, "initial-state_shifts_in_r²SCAN_of_the_cell's_95_O_other_than_a_hydroxyl's": {"mean_change_from_the_perfect_film_of_the_14_within_4_Å_eV": 0.0, "greatest_eV": {"here": 0.81, "at_the_same_sites_in_the_perfect_film": 0.87}, "number_over_+0.8_eV": {"here": 1, "at_the_same_sites_in_the_perfect_film": 1}}, "rough_addition_to_the_shifts_beside_the_defect_if_it_were_alone,_with_no_background_or_free_carriers,_as_a_point_charge_in_the_film's_calculated_static_permittivity_eV": 0.2, "mean_seconds_for_one_hole_on_16_vCPUs,_with_the_last_two_starting_from_r²SCAN's_orbitals": {"the start in PBEsol": 324, "r²SCAN": 552, "LAK": 726, "HSE06": 3482}, "run_times": ["r²SCAN ground state, with core levels and field gradients, in VASP, 2 runs (168 to 169 atoms): 471 to 583 s each on 16 vCPUs (Intel Xeon).", "single points with a core hole in r²SCAN, then LAK, then HSE06, in VASP, 2 runs (169 atoms): 4,796 to 5,377 s each on 16 vCPUs (AMD EPYC).", "LAK ground state, with core levels and field gradients, in VASP (169 atoms): 779 s on 16 vCPUs (Intel Xeon).", "HSE06 ground state, with core levels and field gradients, in VASP (169 atoms): 2,687 s on 16 vCPUs (Intel Xeon)."]}